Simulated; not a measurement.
{"formula": "SmFeB4", "space_group": "Pbam", "property": "magnetic ground state among collinear orders", "method": {"name": "r²SCAN", "program": "our DFT code", "known_error": "On metals of V to Ni other than oxides and halides in our tests, it told rightly whether a magnet has a net moment or is an antiferromagnet in 82 of 96, made strong magnets' net moments 14% too large on average, and gave moments to 13 of 22 that have no magnetic order. Its competing phases and elements may have used one too. Put on one zero, their energies agreed within 0.13 meV per atom in nine of ten, but about one magnetic run in fifty ended in another state."}, "notes": ["The moments are spins alone, and a site's is that within a sphere whose radius is about 0.4 of its atom's shortest bond.", "The polarisation is averaged over about 0.1 eV.", "Moments that are too large can reverse the polarisation's sign, as they do in iron.", "A real form can lie above another if it is made at high pressure or temperature. DFT can also misrank two forms, as r²SCAN puts rutile above anatase, and hcp Co above bcc.", "Sm is calculated as trivalent, with its 4f electrons held in the core, so their moment and levels are left out. Its PAW file is pslibrary's, regenerated with an added f projector that was set by agreement with VASP.", "r²SCAN puts the magnetic metals Cr, Fe and Co too low in energy beside many of their compounds, so one that has been made can seem unstable, most of all where that element is among its competing phases.", "In our tests r²SCAN made most magnetic metals' net moments too large, a few by over half. A weak moment can be several times too large, and even a large one may not be real."], "caution": "Some of these results are doubtful; see the notes after them.", "values": {"magnetic_order_without_4f_moments": "ferromagnetic", "kind_of_order_is_decided_in_this_method": false, "net_moment_without_4f_moments_μB_per_formula_unit": 1.56, "magnetisation_without_4f_moments_T": 0.3, "site_moments_without_4f_moments_μB": {"Fe": 1.78}, "spin_polarisation_at_fermi_level_percent_without_4f_moments": 29, "list_of_orders": [{"order": "parallel spins", "energy_meV_per_magnetic_atom": 0}, {"order": "spins opposed in none of the Fe–Fe pairs at 2.44 Å, none at 3.49 Å, none at 4.84 Å and all at 4.88 Å", "energy_meV_per_magnetic_atom": 5.0}, {"order": "spins opposed in none of the Fe–Fe pairs at 2.44 Å, none at 3.49 Å, all at 4.84 Å and half at 4.88 Å", "energy_meV_per_magnetic_atom": 10.4}, {"order": "spins opposed in none of the Fe–Fe pairs at 2.44 Å, all at 3.49 Å, none at 4.84 Å and all at 4.88 Å", "energy_meV_per_magnetic_atom": 42}, {"order": "spins opposed in all of the Fe–Fe pairs at 2.44 Å, none at 3.49 Å, none at 4.84 Å and half at 4.88 Å (2.3 μB on Fe)", "energy_meV_per_magnetic_atom": 363}]}, "structure": {"cell": {"a": 5.962, "b": 11.552, "c": 3.487}, "sites": [["Sm", "4g", 0.126, 0.1505, 0], ["Fe", "4g", 0.1267, 0.4172, 0], ["B", "4h", 0.0223, 0.6887, 0.5], ["B", "4h", 0.1115, 0.5459, 0.5], ["B", "4h", 0.1411, 0.9668, 0.5], ["B", "4h", 0.2223, 0.8178, 0.5]], "relaxed_in": "r²SCAN", "starting_structure": "a measured one from the Crystallography Open Database"}, "ground_state": {"method": "r²SCAN", "program": "our DFT code", "energy_above_hull_meV_per_atom": 34}, "notes_on_the_results": {"notes": ["By their coarse meshes of k-points, the list's energies can be several meV off.", "Another structure of this formula, one built by analogy with a form of SmNiB₄, in space group I4/mmm, lies 6 meV per atom below the crystal.", "The magnetic order is undecided, since the lowest states are too close to rank with confidence. One of them has opposed spins and no net moment, and the values are for another.", "This is the lowest state found from 20 collinear starts. The list's distances and energies, per Fe, are from rougher runs with fewer k-points, on the structure relaxed from parallel spins. With the two compared states relaxed and with the full k-points, the best other state lies 3.3 meV per Fe higher. The list leaves out further states, from +43 up."]}}